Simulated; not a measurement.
{"property": "hyperfine couplings of a paramagnetic defect, as ESR and ENDOR would see them", "host": "monoclinic HfO₂", "formula": "HfO2", "defect": "a vacancy of O next to a vacancy of O", "symbol": "v_O–v_O", "charge": -3, "spin_S": "1/2", "lies_on": "site 1 of O's 2 kinds (4 Hf at a mean 2.20 Å in the crystal) and site 1 of O's 2 kinds (4 Hf at a mean 2.20 Å in the crystal)", "method": "Every coupling is calculated by DFT, and not measured, in the plane-wave PAW program VASP 6.6.1 (a patched build), with the tensors as in Szász, Hornos, Marsman and Gali (Phys. Rev. B 88, 075202). Each is under its method's name: the screened hybrid HSE06; DD-PBE0, an unscreened hybrid with a share of 1/ε∞ = 0.22 of exact exchange (with ε∞ from r²SCAN in our DFT code); the meta-GGA r²SCAN; or the GGA PBEsol. With less exact exchange a trapped carrier tends to spread further. The cell has 144 sites, on r²SCAN's lattice from our DFT code, with the Γ point alone, a cutoff of 400 eV and the PAW files Hf_sv and O. The starting structure and the spin came from an earlier search over sites, shapes and spins, in r²SCAN and HSE06 in our DFT code. HSE06 relaxed it at that spin, aiming at forces under 0.05 eV/Å. Each method was then made self-consistent at that one structure and spin, from HSE06's orbitals. The contact term includes VASP's perturbative term for the core's polarisation at O, which VASP finds with a GGA's potential in every method. It leaves out the frozen core's polarisation at Hf. No quadrupole coupling is given for Hf, as the field gradient there depends too much on the PAW file or on spin–orbit coupling. The calculation is scalar-relativistic, with no spin–orbit coupling, and so has no g shift and no orbital term. It has no vibrations either. Nuclear spins, moments and abundances are from EasySpin's table, after Stone (IAEA INDC(NDS)-0658 and 0650).", "lab_check": "Couplings of a host's own d metal, or of a guest like it, with spin in its d shell are hardly checked, and may be as poor as those of other transition metals. For transition-metal guests' own nuclei, the method missed its check against 28 measured couplings: HSE06's median error in a coupling's size was 39%, with 8 within 30%. DD-PBE0's was 39%, r²SCAN's 51% and PBEsol's 48%. Even the 16 d³ and d⁵ ions of V to Fe, which have little orbital moment, were all too small in size in HSE06, by 30 to 57%. The 5 d⁷ and d⁸ ions of Co, Ni and Cu, whose orbital term is left out, were all too large, by 15 to 216%. For nuclei other than transition-metal guests' own, the method passed its check against 73 measured couplings of 45 centres: HSE06's median error in a coupling's size was 7%, with 65 within 30%. DD-PBE0's was 7%, r²SCAN's 10% and PBEsol's 19%. HSE06's median error in 16 measured quadrupole couplings' sizes was 8%, and 58 of 71 centres had the point group of their source's model. Signs weren't checked, and many of the measured values were read from abstracts or from others' tables. Another 8 measured centres have no finished calculation.", "known_error": "In tests in HSE06 on a few centres, the largest coupling of the atom with the most spin changed by up to 7% in a cell twice as large (5 centres, in SiC, AlN, Si₃N₄ and HfO₂), by up to 3% with a higher cutoff and finer grids (9 centres), and by under 1% when relaxed further (10). In the first two of those tests, weaker couplings changed by up to 11% and 6%. All of those were at the Γ point. For five more centres in smaller cells of InGaZnO₄, In₂O₃ and ZnO, three of them at a mean-value point, the higher cutoff and finer grids changed none by over 4%. In narrower gaps the spin reaches further, and the errors are larger: for Se⁺ in Si, in PBEsol, 512 sites on a mesh changed the nearest Si's coupling by about 20%, and a weaker one by over a factor of two. Each PAW file was tested on a few small radicals or free ions, against all-electron X2C in PySCF in the same functional, with the coupling's operator by our own code. Each isotope below has VASP's error in a for the worst test with s-like spin, and for the worst with pure p or d spin, whose a comes from polarisation alone, where there was such a test. Those errors are percentages of the all-electron HSE06 value, and a positive one lies on the side away from zero. With p or d spin, much of r²SCAN's and PBEsol's difference from HSE06 in a is this error in the core's treatment, so b and the atoms' spins compare the functionals more fairly. The field gradients weren't tested in that way. Quadrupole couplings of B, Zn, Ga, Ge and In may be somewhat off. Searching 61 defects again, with three times the random moves, found a lower state at 7 of their 183 stable charges (4%).", "definitions": "Couplings are for H = S·A·I, with the state's whole spin S, and include the sign of the isotope's magnetic moment. The isotropic part a is the contact term. The axial part b is half of the dipolar principal value of largest size, so an axial tensor has a + 2b along its axis and a − b across it. At g = 2, 28.0 MHz splits a line by 1 mT. Vzz is the electric field gradient's principal value of largest size, and η is |Vxx − Vyy|/|Vzz|. In the methods other than HSE06, b and Vzz are from the principal values whose axes lie nearest to HSE06's. An atom's spin is the net spin, in electrons, of all the space that is nearer to it than to any other atom, so a vacancy's is shared among its neighbours. The parts by angular momentum are those within its PAW sphere, which misses much of a diffuse orbital and can take in some of a neighbour's. Places are in Å from the defect's middle. They and the axes are in the Cartesian frame of the primitive cell below. A small v is a vacancy.", "notes": ["Spin lies in the d shell of Hf. Except in high-spin d⁵ and octahedral d³, the missing orbital term can change its couplings by up to a factor of three, or even their sign."], "structure_in_HSE06": {"in_words": "A 4-fold site of O is empty. A 4-fold site of O is empty. The two empty sites are 2.57 Å apart.", "atoms_as_element_x_y_z_spin": ["Hf -0.78 -0.14 -1.33 0.12", "Hf 0.78 0.14 1.33 0.12", "Hf -1.27 -2.25 1.02 0.15", "Hf 1.27 2.25 -1.02 0.15", "Hf 1.31 -2.75 -1.07 0.07", "Hf -1.31 2.75 1.07 0.07", "O 2.04 1.74 0.84 0.01", "O -2.04 -1.74 -0.84 0.01", "O -0.20 -1.34 2.70 0.02", "O 0.20 1.34 -2.70 0.02", "O 0.70 -1.32 -2.48 0.00", "O -0.70 1.32 2.48 0.00", "O 0.24 3.94 0.11 0.03", "O -0.24 -3.94 -0.11 0.03", "O -2.62 0.88 -1.78 0.00", "O 2.62 -0.88 1.78 0.00", "O -2.09 3.46 -0.80 0.01", "O 2.09 -3.47 0.80 0.01"]}, "spin_on_all_atoms_by_element": {"HSE06": {"Hf": 0.75, "O": 0.25}, "DD-PBE0": {"Hf": 0.74, "O": 0.26}, "r²SCAN": {"Hf": 0.74, "O": 0.26}, "PBEsol": {"Hf": 0.73, "O": 0.27}}, "isotopes": {"¹⁷⁷Hf": {"I": "7/2", "γ/2π_MHz/T": 1.728, "Q_barn": 3.37, "natural_abundance_percent": 18.6, "tests_on_radicals": {"with pure d spin": "none", "with s-like spin": {"all_electron_a_in_HSE06_MHz": 511, "VASP's_error_percent": {"HSE06": 10, "r²SCAN": 10, "PBEsol": 12}}, "VASP's_error_in_b_in_HSE06_percent": -7}}, "¹⁷O": {"I": "5/2", "γ/2π_MHz/T": -5.774, "Q_barn": -0.0256, "natural_abundance_percent": 0.038, "tests_on_radicals": {"with s-like spin": {"all_electron_a_in_HSE06_MHz": -275, "VASP's_error_percent": {"HSE06": 3, "r²SCAN": 15, "PBEsol": 6}}, "with pure p spin": {"all_electron_a_in_HSE06_MHz": -58.8, "VASP's_error_percent": {"HSE06": 5, "r²SCAN": 69, "PBEsol": 19}}, "VASP's_error_in_b_in_HSE06_percent": 2}}}, "about_the_shells": "No symmetry was imposed on the runs. The approximate point group has those of the crystal's operations that keep the nearby atoms within 0.07 Å (0.2 Å in a flexible network, if its bonds match), and the main spins and their couplings within 15%, in HSE06 or on a mesh if one was run. Spins and tensors are averaged over it, since the supercell and its k-point often have less symmetry than the defect. Where they split like nuclei by more than that, the group found is too low. A shell is the nuclei of one element that lie about as far from the defect's middle and whose principal values match within about 5% of the largest, by symmetry or by chance. Its values are their mean, and its place, neighbours and axis are those of one of them. Only the defect's own atoms, those with the most spin and the most strongly coupled are given, and none that lies nearly as close to the defect's image in the next cell. The values are for one frozen structure, whose spin can be gathered on fewer atoms than ESR finds. A real centre that hops or tunnels between like distortions shows their average, and one on another of the host's sites may differ.", "approximate_point_group": "Ci", "shells": [{"nucleus": "¹⁷⁷Hf", "count": 2, "place_Å": "0.78 0.14 1.33", "from_the_nearest_atom_with_the_most_spin_Å": 3.17, "neighbours": "5 O at 2.09 to 2.38 Å", "spin_on_each_atom": {"HSE06": 0.116, "DD-PBE0": 0.117, "r²SCAN": 0.119, "PBEsol": 0.128}, "spin_in_its_sphere_in_HSE06": {"s": 0.002, "p": 0.002, "d": 0.066}, "isotropic_a_MHz": {"HSE06": 50.8, "DD-PBE0": 51.3, "r²SCAN": 44.8, "PBEsol": 48.1}, "axial_b_MHz": {"HSE06": -4.32, "DD-PBE0": -4.33, "r²SCAN": -3.65, "PBEsol": -3.69}, "principal_values_in_HSE06_MHz": [57.5, 52.8, 42.2], "axis_of_b_in_HSE06": "0.84 0.03 -0.54"}, {"nucleus": "¹⁷⁷Hf", "count": 2, "place_Å": "1.31 -2.75 -1.07", "from_the_nearest_atom_with_the_most_spin_Å": 3.36, "neighbours": "6 O at 2.06 to 2.28 Å", "spin_on_each_atom": {"HSE06": 0.07, "DD-PBE0": 0.069, "r²SCAN": 0.071, "PBEsol": 0.062}, "spin_in_its_sphere_in_HSE06": {"s": 0.001, "p": 0.001, "d": 0.046}, "isotropic_a_MHz": {"HSE06": 35.4, "DD-PBE0": 34.3, "r²SCAN": 33.4, "PBEsol": 20.3}, "axial_b_MHz": {"HSE06": 2.56, "DD-PBE0": 2.54, "r²SCAN": 2.38, "PBEsol": 1.96}, "principal_values_in_HSE06_MHz": [40.5, 35.1, 30.7]}, {"nucleus": "¹⁷⁷Hf", "count": 2, "role": "the one with the most spin in HSE06", "place_Å": "1.27 2.25 -1.02", "neighbours": "6 O at 2.07 to 2.28 Å", "spin_on_each_atom": {"HSE06": 0.147, "DD-PBE0": 0.145, "r²SCAN": 0.132, "PBEsol": 0.109}, "spin_in_its_sphere_in_HSE06": {"s": 0.001, "p": 0.002, "d": 0.106}, "isotropic_a_MHz": {"HSE06": -11.6, "DD-PBE0": -11.2, "r²SCAN": -11.1, "PBEsol": -7.82}, "axial_b_MHz": {"HSE06": -3.63, "DD-PBE0": -3.65, "r²SCAN": -2.84, "PBEsol": -2.8}, "principal_values_in_HSE06_MHz": [-18.9, -9.38, -6.61], "axis_of_b_in_HSE06": "0.23 -0.04 0.97"}, {"nucleus": "¹⁷⁷Hf", "count": 2, "place_Å": "1.76 0.22 -3.66", "from_the_nearest_atom_with_the_most_spin_Å": 3.37, "neighbours": "7 O at 2.06 to 2.26 Å", "spin_on_each_atom": {"HSE06": 0.003, "DD-PBE0": 0.003, "r²SCAN": 0.004, "PBEsol": 0.005}, "spin_in_its_sphere_in_HSE06": {"d": 0.002}, "isotropic_a_MHz": {"HSE06": 11.2, "DD-PBE0": 11.4, "r²SCAN": 10.4, "PBEsol": 13.4}, "axial_b_MHz": {"HSE06": -0.18, "DD-PBE0": -0.18, "r²SCAN": -0.18, "PBEsol": -0.22}, "principal_values_in_HSE06_MHz": [11.5, 11.2, 10.8], "axis_of_b_in_HSE06": "-0.34 0.91 -0.24"}, {"nucleus": "¹⁷O", "count": 2, "place_Å": "0.24 3.94 0.11", "from_the_nearest_atom_with_the_most_spin_Å": 2.28, "neighbours": "4 Hf at 2.12 to 2.28 Å", "spin_on_each_atom": {"HSE06": 0.028, "DD-PBE0": 0.028, "r²SCAN": 0.028, "PBEsol": 0.023}, "spin_in_its_sphere_in_HSE06": {"p": 0.005}, "isotropic_a_MHz": {"HSE06": -3.78, "DD-PBE0": -3.69, "r²SCAN": -6.06, "PBEsol": -1.53}, "core's_part_of_a_in_HSE06_MHz": 0.94, "axial_b_MHz": {"HSE06": -1.99, "DD-PBE0": -1.97, "r²SCAN": -2.08, "PBEsol": -1.69}, "principal_values_in_HSE06_MHz": [-7.75, -2.0, -1.59], "axis_of_b_in_HSE06": "0.13 0.98 0.14", "quadrupole_coupling_eQVzz/h_MHz": {"HSE06": 0.52, "DD-PBE0": 0.52, "r²SCAN": 0.55, "PBEsol": 0.54}, "η_in_HSE06": 0.67}, {"nucleus": "¹⁷O", "count": 2, "place_Å": "1.63 0.88 3.43", "from_the_nearest_atom_with_the_most_spin_Å": 4.67, "neighbours": "3 Hf at 1.99 to 2.38 Å", "spin_on_each_atom": {"HSE06": 0.003, "DD-PBE0": 0.003, "r²SCAN": 0.004, "PBEsol": 0.004}, "spin_in_its_sphere_in_HSE06": {"p": 0.001}, "isotropic_a_MHz": {"HSE06": -4.38, "DD-PBE0": -4.36, "r²SCAN": -4.72, "PBEsol": -4.16}, "core's_part_of_a_in_HSE06_MHz": 0.18, "axial_b_MHz": {"HSE06": -0.45, "DD-PBE0": -0.46, "r²SCAN": -0.48, "PBEsol": -0.41}, "principal_values_in_HSE06_MHz": [-5.29, -3.94, -3.93], "axis_of_b_in_HSE06": "0.33 0.61 0.72", "quadrupole_coupling_eQVzz/h_MHz": {"HSE06": -0.57, "DD-PBE0": -0.54, "r²SCAN": -0.44, "PBEsol": -0.42}, "η_in_HSE06": 0.47}, {"nucleus": "¹⁷O", "count": 2, "place_Å": "2.09 -3.47 0.80", "from_the_nearest_atom_with_the_most_spin_Å": 3.58, "neighbours": "3 Hf at 2.03 to 2.15 Å", "spin_on_each_atom": {"HSE06": 0.014, "DD-PBE0": 0.014, "r²SCAN": 0.013, "PBEsol": 0.01}, "spin_in_its_sphere_in_HSE06": {"p": 0.002}, "isotropic_a_MHz": {"HSE06": -3.48, "DD-PBE0": -3.47, "r²SCAN": -3.68, "PBEsol": -2.36}, "core's_part_of_a_in_HSE06_MHz": 0.37, "axial_b_MHz": {"HSE06": -0.72, "DD-PBE0": -0.71, "r²SCAN": -0.69, "PBEsol": -0.42}, "principal_values_in_HSE06_MHz": [-4.93, -2.82, -2.71], "axis_of_b_in_HSE06": "-0.42 0.84 0.35", "quadrupole_coupling_eQVzz/h_MHz": {"HSE06": -0.82, "DD-PBE0": -0.79, "r²SCAN": -0.68, "PBEsol": -0.61}, "η_in_HSE06": 0.69}, {"nucleus": "¹⁷O", "count": 2, "place_Å": "2.48 -4.34 -1.80", "from_the_nearest_atom_with_the_most_spin_Å": 5.14, "neighbours": "3 Hf at 2.03 to 2.12 Å", "spin_on_each_atom": {"HSE06": 0.005, "DD-PBE0": 0.005, "r²SCAN": 0.005, "PBEsol": 0.005}, "spin_in_its_sphere_in_HSE06": {"p": 0.001}, "isotropic_a_MHz": {"HSE06": -2.79, "DD-PBE0": -2.69, "r²SCAN": -3.07, "PBEsol": -1.38}, "core's_part_of_a_in_HSE06_MHz": 0.21, "axial_b_MHz": {"HSE06": -0.61, "DD-PBE0": -0.61, "r²SCAN": -0.65, "PBEsol": -0.51}, "principal_values_in_HSE06_MHz": [-4.01, -2.33, -2.04], "axis_of_b_in_HSE06": "-0.11 0.99 -0.10", "quadrupole_coupling_eQVzz/h_MHz": {"HSE06": -0.98, "DD-PBE0": -0.95, "r²SCAN": -0.88, "PBEsol": -0.9}, "η_in_HSE06": 0.75}], "agreement_between_methods": {"about": "Each is against HSE06. The overlap is 1 − Σ|s − s′|/Σ(|s| + |s′|) over all atoms, and is 1 where their spins are the same. The counts and the mean are over the shells above that have a principal value of 5 MHz or more in HSE06, and the mean is of the changes' sizes, in the principal value whose axis lies nearest to that of HSE06's largest. DD-PBE0 has nearly HSE06's share of exact exchange in this host, so their agreement is little test.", "DD-PBE0": {"overlap_of_the_atoms'_spins": 0.99, "shells_with_the_same_sign_of_a": "6 of 6", "same_strongest_shell": true, "mean_change_in_the_largest_principal_value_percent": 2}, "r²SCAN": {"overlap_of_the_atoms'_spins": 0.96, "shells_with_the_same_sign_of_a": "6 of 6", "same_strongest_shell": true, "mean_change_in_the_largest_principal_value_percent": 12}, "PBEsol": {"overlap_of_the_atoms'_spins": 0.88, "shells_with_the_same_sign_of_a": "6 of 6", "same_strongest_shell": true, "mean_change_in_the_largest_principal_value_percent": 23}}, "host_crystal": {"space_group": "P2_1/c", "primitive_cell_Å": ["5.1136 0.0000 -0.0068", "0.0000 5.1816 0.0000", "-0.8647 0.0000 5.2237"], "supercell_matrix": [[-1, 2, -1], [1, 2, 1], [2, -1, -1]], "nearest_image_Å": 12.4}, "run_times": ["a rough start in PBEsol or PBEsol+U, an HSE06 relaxation, and the couplings in HSE06 and then in the three other methods, in VASP (142 atoms): 7,221 s on 16 vCPUs (AMD EPYC)."]}